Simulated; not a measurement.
{"formula": "RbMgRuCl6", "space_group": "P312", "property": "effective masses", "method": {"name": "r²SCAN+rVV10 without spin–orbit coupling or phonons, as the bare bands' conductivity masses, averaged over each edge's carriers at 300 K", "program": "The DFT code and BoltzTraP2 26.3.1"}, "notes": ["A carrier's mass is the harmonic mean over directions.", "The distance to the next band is the least at one k-point, among the states within 0.1 eV of the edge.", "The masses are averaged over magnetic domains.", "The moments are held in their order, which a real crystal may have lost at 300 K. Another order, even of nearly the same energy, can halve or double a heavy mass.", "Values are capped at 50 mₑ. A heavier mass is only rough, and the interpolation's noise can make it far too light.", "The magnetic cell is 4 times as large as the crystal's primitive cell. That folds the bands, so the next band can be the same one, brought from another wavevector.", "The remaining notes are on the crystal's structure and ground state.", "Without a U, the gap in r²SCAN+rVV10 of a compound with moments on an open d shell can be several times too narrow.", "r²SCAN+rVV10 can choose the wrong magnetic order, or give one to a crystal that really has none."], "caution": "Some of these results are doubtful; see the notes after them.", "values": {"electron_mass_mₑ": 30, "electron_masses_by_direction_mₑ": {"in the ab plane": 22, "along c": "over 50"}, "electron_density_of_states_mass_mₑ": 12, "effective_density_of_conduction_states_at_300_K_per_cm3": 1e+21, "distance_to_the_next_conduction_band_of_its_spin_eV": 0.0, "hole_mass_mₑ": 33, "hole_masses_by_direction_mₑ": {"in the ab plane": 26, "along c": "over 50"}, "hole_density_of_states_mass_mₑ": 16, "effective_density_of_valence_states_at_300_K_per_cm3": 1.6e+21, "distance_to_the_next_valence_band_of_its_spin_eV": 0.0}, "structure": {"cell": {"a": 6.27, "c": 7.322}, "sites": [["Rb", "1a", 0, 0, 0], ["Mg", "1d", "1/3", "2/3", 0.5], ["Ru", "1f", "2/3", "1/3", 0.5], ["Cl", "6l", 0.3721, 0.0141, 0.3114]], "relaxed_in": "r²SCAN+rVV10", "starting_structure": "a calculated one from the Alexandria database"}, "ground_state": {"method": "r²SCAN+rVV10", "program": "dft", "energy_above_hull_meV_per_atom": 44, "magnetic_order": "antiferromagnetic", "kind_of_order_is_decided_in_this_method": false}, "notes_on_the_results": {"notes": ["Electrons: 22.5 mₑ in the ab plane and 99 along c, with a harmonic mean of 30.3. Their density-of-states mass, with all bands and valleys, is 11.7 mₑ. At the edge's own wavevector, the next band of its spin lies 0.09 eV higher. Among the states within 0.1 eV of the edge, that vertical distance falls to zero.", "Holes: 25.5 mₑ in the ab plane and 73 along c, with a harmonic mean of 32.6. Their density-of-states mass, with all bands and valleys, is 16.2 mₑ. At the edge's own wavevector, the next band of its spin lies 0.03 eV lower. Among the states within 0.1 eV of the edge, that vertical distance falls to zero.", "The gap of these bands, 0.67 eV, is well under HSE06's, 2.18, so their edges may be other states than the real ones, or have other shapes.", "The remaining notes are on the crystal's structure and ground state.", "The magnetic order is undecided, since the lowest states are too close to rank with confidence.", "The gap depends on the order: in r²SCAN+rVV10 and on the same k-points, another state, with a net moment of 1.0 μB per formula unit, has a gap that is 0.13 eV narrower.", "In its magnetic order, a distortion strains the crystal by up to 0.3% and shifts atoms by up to 0.03 Å, which is averaged out in the structure that is given.", "The ground state leaves out spin–orbit coupling, which is strong on Ru, and can change or remove the moments, and with them the order and any gap."], "on_the_method": {"known_error": "We have no test on magnets or on bands as narrow as its electrons' and holes', whose masses depend strongly on the functional, and whose real carriers often hop as small polarons."}}, "run_times": {"this_property": ["r²SCAN+rVV10 single point with band energies, 5 runs (36 atoms, 48 k-points, spin-polarised): from 1.9 min (bands at 2 k-points) to 18 min (bands at 320 k-points) on 16 vCPUs (Intel Xeon), summing to 47 min.", "BoltzTraP2, band interpolation and Boltzmann transport (36 atoms, 20 bands, 76 irreducible k-points): 3 s on 4 vCPUs (AMD EPYC).", "Together these used 13 vCPU-hours."]}}